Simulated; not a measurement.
{"formula": "Pd2Au2Zn3", "space_group": "C2/m", "property": "relaxed structure and formation energy", "method": {"name": "r²SCAN", "program": "dft", "known_error": "On alloys and other crystals with few anions or none in our tests, it missed measured formation enthalpies by 0.05 eV per atom and volumes by 1.5% on average. Its competing phases and elements may have used any of our builds. Put on one zero, their energies agreed within 0.13 meV per atom in nine of ten, but about one magnetic run in fifty ended in another state."}, "notes": ["A learned potential took the relaxation's first steps, and DFT finished it. No distortion of lower symmetry was looked for, except any that an order of spins or orbitals brings, so the crystal may be unstable against one.", "The values with spin–orbit coupling rest on a further run, with no atom moved. All the others leave it out.", "The hull is built from a list of measured and predicted phases of these elements, in the same method. Most of those were relaxed by a learned potential and then loosely by DFT, which in a few left the potential's cell as it was.", "In our tests the cohesive energies of 22 transition metals missed by 0.4 eV per atom on average, and a compound carries its elements' errors in proportion.", "The states at the Fermi level are averaged over about 0.1 eV.", "A label such as Zn1 counts that element's sites, in the structure's order.", "The formation energy is relative to fcc Pd (ferromagnetic in r²SCAN, unlike the real metal; the moments lower that metal by about 10 meV per Pd atom), fcc Au and hcp Zn.", "Our list of phases has no other structure of this formula, so none was compared."], "structure": {"cell": {"a": 7.998, "b": 4.027, "c": 7.872, "beta": 118.4}, "sites": [["Pd", "4i", 0.2583, 0, 0.8764], ["Au", "4i", 0.241, 0, 0.3765], ["Zn", "2a", 0, 0, 0], ["Zn", "4i", 0.4891, 0, 0.2528]], "relaxed_in": "r²SCAN", "before_relaxation": {"source": "a calculated one from the Alexandria database", "space_group": "C2/m", "cell": {"a": 8.201, "b": 3.954, "c": 8.17, "beta": 119.08}, "sites": [["Pd", "4i", 0.2572, 0, 0.8781], ["Au", "4i", 0.2547, 0, 0.3797], ["Zn", "2a", 0, 0, 0], ["Zn", "4i", 0.4946, 0, 0.2509]]}}, "values": {"formation_energy_eV_per_atom": -0.368, "energy_above_hull_meV_per_atom": 48, "cohesive_energy_eV_per_atom": 3.15, "band_gap_eV": 0.0, "states_at_fermi_level_per_eV_per_atom": 0.23, "unenhanced_sommerfeld_coefficient_mJ_per_K2_per_mol_of_atoms": 0.55, "density_g_per_cm3": 11.96, "volume_Å3_per_atom": 15.93, "magnetic_order": "none", "formation_energy_with_spin_orbit_eV_per_atom": -0.372, "band_gap_with_spin_orbit_eV": 0.0, "states_at_fermi_level_with_spin_orbit_per_eV_per_atom": 0.24, "dimensions_of_bonding": 3, "is_polar": false, "nearest_neighbours_Å": {"Au–Zn": 2.59, "Pd–Zn": 2.64}, "neighbours": {"Pd": "7 Zn (3 at 2.64, 3 at 2.66 and 1 at 2.67 Å), 2 Au at 2.83 Å and 2 Pd at 2.85 Å", "Au": "5 Zn (1 at 2.59, 1 at 2.66 and 3 at 2.68 Å), 2 Au at 2.75 Å and 2 Pd at 2.83 Å", "Zn1": "6 Pd (4 at 2.64 and 2 at 2.67 Å), 2 Au at 2.66 Å and 4 Zn at 2.86 Å [cuboctahedron]", "Zn2": "4 Au (1 at 2.59 and 3 at 2.68 Å), 4 Pd (1 at 2.64 and 3 at 2.66 Å) and 2 Zn at 2.86 Å"}, "lowest_mixture_of_other_formulas": [{"formula": "PdAu2Zn2", "space_group": "I4/mmm", "share_of_atoms": 0.714, "formation_energy_eV_per_atom": -0.344, "structure_is_from": "our own calculations"}, {"formula": "PdZn", "space_group": "P4/mmm", "share_of_atoms": 0.286, "formation_energy_eV_per_atom": -0.596, "structure_is_from": "the Materials Project"}], "energy_above_that_mixture_meV_per_atom": 48}, "notes_on_the_results": {"notes": ["No lower state came from starting with parallel spins."]}, "run_times": {"relaxation_and_ground_state": ["The learned potential PET-MAD, first guess at the structure, which DFT may not use (7 atoms): 19 s on 4 vCPUs (AMD EPYC).", "r²SCAN single point, 5 runs (7 atoms): from 8 s (98 k-points, spin-polarised) to 28 s (800 k-points) on 4 vCPUs (AMD EPYC), summing to 82 s.", "r²SCAN relaxation, 2 runs (7 atoms, 7 steps): 12 s (375 k-points) and 13 s (800 k-points) on 16 vCPUs (AMD EPYC).", "r²SCAN single point with band energies (7 atoms, 400 k-points, bands at 548 k-points): 13 s on 16 vCPUs (AMD EPYC).", "r²SCAN single point with density of states (7 atoms, 192 k-points, 1,536-point k-mesh for the density of states): 16 s on 16 vCPUs (AMD EPYC).", "r²SCAN+SOC single point with density of states (7 atoms, 192 k-points, 1,536-point k-mesh for the density of states): 23 s on 16 vCPUs (AMD EPYC).", "Together these used 27 vCPU-minutes."]}}